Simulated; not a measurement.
{"formula": "YSbF8", "space_group": "P2_1/m", "property": "lattice thermal conductivity", "of": {"temperature_K": 600}, "method": {"name": "the phonons' Boltzmann equation with three-phonon, four-phonon and isotope scattering, and wave-like tunnelling between branches, on forces from r²SCAN", "program": "The DFT code, phono3py 4.13 and FourPhonon 1.3, with our own scripts for the force constants", "known_error": "In our tests near 300 K, some in PBEsol, crystals that were too anharmonic for this method or had imaginary modes came out at 0.3 to 4 times the measured value."}, "notes": ["The crystal is taken as perfectly ordered, and any mixing of its elements on one kind of site, as in a solid solution, would usually lower the conductivity, and greatly if their masses differ widely.", "An element's sites are numbered in the order in which the structure lists them.", "Wavevectors q are in the reciprocal axes of the conventional cell.", "The values leave out spin–orbit coupling.", "The remaining notes are on the crystal's structure and ground state.", "The gap of a halide in r²SCAN is typically 25 to 35% too narrow, by our tests."], "caution": "Some of these results are doubtful; see the notes after them.", "structure": {"cell": {"a": 6.247, "b": 6.484, "c": 6.937, "beta": 105.78}, "sites": [["Y", "2e", 0.0824, 0.25, 0.4239], ["Sb", "2e", 0.698, 0.25, 0.8095], ["F", "2e", 0.459, 0.25, 0.9197], ["F", "2e", 0.4968, 0.25, 0.5494], ["F", "2e", 0.887, 0.25, 0.0783], ["F", "2e", 0.9689, 0.25, 0.733], ["F", "4f", 0.1949, 0.5294, 0.5999], ["F", "4f", 0.2749, 0.0414, 0.2087]], "relaxed_in": "r²SCAN", "starting_structure": "a guess, made by putting other elements into another crystal's structure, and relaxing or resizing it with learned potentials"}, "values": {"conductivity_W_per_m_K": null}, "ground_state": {"method": "r²SCAN", "program": "dft", "energy_above_hull_meV_per_atom": 0, "magnetic_order": "none"}, "notes_on_the_results": {"notes": ["The conductivity isn't settled, since at 600 K the calculated widths of its phonons are on average 9.0% of their frequencies, and we trust this perturbation theory only up to 8%. Without four-phonon scattering, whose calculated rates are unsure once they are so high, the mean width would be 5.5%. The fitted force constants give no imaginary phonon.", "The solution itself came to 0.96 W/(m K), as a mean over directions. That and the figures below may be far off, and count as no values. In our tests, crystals that were too anharmonic mostly came out at 0.4 to 0.9 times their measured conductivities, but CuI at 4 times. The force constants were fitted to the forces in 70 randomly displaced supercells, with Born charges found by perturbation theory with r²SCAN.", "By direction, the solution came to 0.76 W/(m K) along a, 1.22 along b and 0.84 along c, and its principal values are 0.72, 0.93 and 1.22. The lowest lies 26° from a.", "The heat capacity is 2.89 MJ/(m³ K). In displacements as large as classical thermal motion's, the cubic forces are 24% of the harmonic ones. The strongest bonds set that figure, which says little of a loosely held atom. Over all the modes, most of which carry little heat, the phonons' widths are on average 9.0% of their frequencies, and would be 5.5% without four-phonon scattering. Four-phonon collisions make 24% of the scattering of those that carry the heat.", "Half of the heat is carried by phonons below 45 cm⁻¹, and nine tenths below 373, in a spectrum that reaches 719 and whose widest gap runs from 441 to 532. Half is carried by free paths of over 3.7 nm, in modes that hold 0.94% of the heat capacity. Half is carried by phonons that are faster than 2.1 km/s, and half by those that live longer than 1.7 ps. These medians follow whichever modes still carry the heat, so more scattering can raise them.", "By frequency, in steps of 100 cm⁻¹ from zero, the shares of the heat are 72, 7, 5, 9, 2 and 2%, with 3% above 600. By branch, counted from the lowest at each wavevector, the first 6 carry 22, 23, 21, 3, 1 and 1%, and the other 54 together 30%.", "These are the 8 modes with the largest shares of the heat on this mesh of 343 wavevectors, each with its number of equivalent wavevectors, its frequency, speed and lifetime, and their joint share: branch 3 at q = (0, 0, 1/7), ×2, 32 cm⁻¹, 4.3 km/s, 5.2 ps, 2.8%; branch 3 at q = (1/7, 1/7, 0), ×4, 44 cm⁻¹, 3.9 km/s, 2.9 ps, 2.4%; branch 3 at q = (0, 1/7, 0), ×2, 33 cm⁻¹, 4.3 km/s, 3.9 ps, 2.3%; branch 2 at q = (0, 1/7, 0), ×2, 18 cm⁻¹, 2.5 km/s, 11 ps, 2.2%; branch 2 at q = (1/7, 0, 0), ×2, 19 cm⁻¹, 2.4 km/s, 12 ps, 2.2%; branch 3 at q = (0, 1/7, 1/7), ×4, 43 cm⁻¹, 3.8 km/s, 2.8 ps, 2.1%; branch 3 at q = (1/7, 0, 0), ×2, 28 cm⁻¹, 3.7 km/s, 4.4 ps, 2.0%; branch 3 at q = (1/7, 0, −1/7), ×2, 35 cm⁻¹, 3.7 km/s, 4.4 ps, 1.9%. The modes nearest Γ also stand for the longer waves that the mesh misses, so their shares, and those of the lowest frequencies, depend on the mesh. The four-phonon rates are sampled at random, so the lifetime and share of a mode that is scattered mostly that way can be far off.", "It would be 23% higher without four-phonon scattering, the same with one isotope of each element, and the same by relaxation times. Tunnelling between modes gives 46% of it, or 0.44 W/(m K), which is left out of the shares of the heat above. Our own correction for the longest sound waves, which phono3py's mesh samples poorly, gives 8% of the conductivity. In grains of 100 nm, whose walls scatter every phonon, it is 0.92 W/(m K), or 96% as much. That includes 0.44 W/(m K) of tunnelling, which was calculated again with the walls' scattering added to the modes' widths. Of the heat in those grains, tunnelling aside, half is carried below 49 cm⁻¹ and nine tenths below 384, and the lowest three branches carry 62%. With tunnelling, the conductivity within such a grain is 0.73 W/(m K) along a, 1.18 along b and 0.80 along c. Tunnelling isn't calculated again for the mean values without four-phonon scattering and with one isotope of each element, but is held at 0.44 W/(m K).", "By the fitted force constants, the lowest optical mode at Γ is 66 cm⁻¹, with 86% of its kinetic energy on F (35% on F6 and 32% on F3) and 14% on Sb; and the lowest mode of the waves that double the cell, at q = (0, 0, 1/2), is 37 cm⁻¹, moving the atoms mostly along b, with 48% of its kinetic energy on F (13% on F6 and 13% on F4), 34% on Sb and 18% on Y. Under 40 cm⁻¹ the fit can be off by tens of cm⁻¹, and can hide a weak instability. A mode can be low because its atoms are heavy, so these shares needn't show which atom is held most loosely.", "At 600 K its phonons are strongly damped. Heat then also shifts their frequencies, which is left out, and can change the value by a third or more.", "A separate calculation of its harmonic spectrum, by frozen waves, found no imaginary mode at its own wavevectors."]}, "run_times": {"this_property": ["Drawing of randomly displaced supercells: 2 s on 4 vCPUs (AMD EPYC).", "r²SCAN single point, 64 runs: from 7 s (100 atoms, 2 k-points) to 29 s (100 atoms, 2×2×2 k-mesh) on 16 vCPUs (AMD EPYC), summing to 13 min.", "r²SCAN single point, 10 runs (60 atoms, 4 k-points): 16 to 20 s each on 4 vCPUs (AMD EPYC), summing to 3.0 min.", "r²SCAN DFPT permittivity and Born charges with their ground state (20 atoms, 36 k-points, further k-points of its own for the field's response): 21 s on 16 vCPUs (AMD EPYC).", "phono3py and FourPhonon, phonon Boltzmann transport with three-phonon scattering and randomly sampled four-phonon processes, after a fit of force constants to given forces (20 atoms, 343 three-phonon q-points): 7.0 min on 16 vCPUs (Intel Xeon).", "Together these used 5.7 vCPU-hours."]}}